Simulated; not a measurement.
{"formula": "Au(SeO3)Cl", "space_group": "P-1", "property": "point defect", "of": {"defect": "O vacancy", "site": ["O", "2i", 0.3447, 0.6468, 0.0502]}, "method": {"name": "r²SCAN+rVV10 supercell at one k-point, searched from several starting structures in PBEsol, corrected for its size, and set against HSE06's band edges", "program": "VASP 6.6.1, with our DFT code for the band edges and the permittivity, and pydefect 0.10.1 for the correction", "known_error": "Seven anion vacancies' levels were 0.6 eV from measured ones on average; formation energies were 0.5 eV off for Schottky and Frenkel pairs, nearly all in halides, and a like calculation of neutral oxygen vacancies was 0.8 eV off."}, "notes": ["The remaining notes are on the crystal's structure and ground state.", "In our tests on compounds of Rh, Ir, Pd, Pt or Au with oxygen or a halogen, the gap in r²SCAN+rVV10 was typically 30 to 50% narrower than HSE06's, which may itself be too wide."], "caution": "Some of these results are doubtful; see the notes after them.", "values": {"host_band_gap_eV": 2.75, "stable_charges": [2, 1, 0], "further_charges_may_be_stable": true, "transition_levels": [{"charges": "+2/+1", "above_valence_band_eV": 0.46, "below_conduction_band_eV": 2.3}, {"charges": "+1/0", "above_valence_band_eV": 0.65, "below_conduction_band_eV": 2.11}], "formation_energy_with_fermi_level_at_valence_band_top_eV": {"+2": -0.04, "+1": 0.41, "0": 1.06}, "formation_energy_with_fermi_level_in_mid_gap_eV": 1.06, "growth_for_these_energies": {"chemical_potentials_from_elements_at_0_K_eV": {"O": -0.52}, "in_equilibrium_with": ["elemental Au", "solid AuCl₂ from the Materials Project", "solid SeO₂ from the Materials Project"]}, "opposite_growth": {"chemical_potentials_from_elements_at_0_K_eV": {"O": -0.44}, "in_equilibrium_with": ["elemental Au", "solid Au₂(Se₂O₅)(SeO₃)₂ from the Materials Project", "solid SeO₂ from the Materials Project"], "adds_to_formation_energy_eV": 0.08}, "unpaired_electrons": {"+2": 0, "+1": 1, "0": 0}, "capture_of_a_carrier": {"charge_before": 1, "captures": "electron", "zero_phonon_line_eV": 2.11, "relaxation_energy_eV": 0.3, "mean_phonon_energy_meV": 53, "huang_rhys_factor": null, "classical_barrier_to_nonradiative_capture_eV": 2.74, "emission_peak_if_radiative_eV": 1.81, "emission_width_at_300_K_eV": 0.34}}, "structure": {"cell": {"a": 4.171, "b": 9.725, "c": 10.543, "alpha": 80.25, "beta": 87.65, "gamma": 86.92}, "sites": [["Au", "1a", 0, 0, 0], ["Au", "1b", 0, 0, 0.5], ["Au", "2i", 0.003, 0.5801, 0.1864], ["Se", "2i", 0.2212, 0.7134, 0.8982], ["Se", "2i", 0.3072, 0.1337, 0.7263], ["Cl", "2i", 0.2719, 0.1992, 0.432], ["Cl", "2i", 0.357, 0.497, 0.654], ["O", "2i", 0.0288, 0.7628, 0.2457], ["O", "2i", 0.0864, 0.0043, 0.6831], ["O", "2i", 0.0695, 0.3982, 0.1261], ["O", "2i", 0.0886, 0.1706, 0.0699], ["O", "2i", 0.3447, 0.6468, 0.0502], ["O", "2i", 0.3766, 0.0459, 0.8788]], "relaxed_in": "r²SCAN+rVV10", "starting_structure": "a measured one from the Crystallography Open Database"}, "ground_state": {"method": "r²SCAN+rVV10", "program": "our DFT code", "energy_above_hull_meV_per_atom": 0, "magnetic_order": "none"}, "notes_on_the_results": {"notes": ["Charges from +2 to 0 were calculated, in a supercell of 72 atoms whose images lie 10.8 Å apart. There, at one mean-value k-point, away from Γ, VASP relaxed nine defect structures with PBEsol, and then, with r²SCAN+rVV10, the best at each charge that the defect held. A relaxation stops, often at its first step in the second functional, once it is predicted to gain under 4 meV more in the first or 8 meV in the second, and that gain is counted. One that runs out of steps may have up to 50 meV left. The size correction (after Kumagai and Oba) uses a static permittivity of 4.0 to 8.3 by axis. Of three sites it is on the one that is lowest at a charge of +2, by 0.58 and 0.59 eV in PBEsol. Its other charges were started only there, and on another site its levels may differ. Of the six sites that O has, only three were calculated.", "Aligned by the mean electrostatic potential, HSE06's valence-band top lies 0.65 eV below r²SCAN+rVV10's, and its conduction-band bottom 0.46 eV above r²SCAN+rVV10's, whose gap is 1.65 eV with the supercell's settings. These values leave out spin–orbit coupling, which hardly changes the ground state's gap. Unless it is said below, a deep level stays put while those edges move, so its depth changes by that edge's shift.", "At a charge of +2, its nearest Se (at first 1.71 Å away) moves about 0.6 Å outwards, and its nearest Au (at first 2.03 Å away) moves about 0.4 Å outwards. At a charge of +1, with one unpaired electron and 70% of the atoms' spin on one Cl, two O, one Se and one Au, its nearest Se (at first 1.71 Å away) moves about 0.45 Å inwards, and its nearest Au (at first 2.03 Å away) moves about 0.05 Å inwards. At a charge of 0, its nearest Se (at first 1.71 Å away) moves about 0.4 Å inwards, and its nearest Au (at first 2.03 Å away) moves about 0.1 Å inwards.", "By these energies the crystal can't form from Cl₂ and O₂ at 1000 K and 1 bar (−1.20 eV for Cl and −1.10 eV for O), so the growth that needs the least of those gases is taken, whether or not it is the best.", "At a charge of +1 the defect can capture an electron from the conduction-band bottom, which frees 2.11 eV. The atoms then move, by 3.0 amu^½ Å in mass-weighted distance, and give 0.30 eV to phonons, so the emission peaks at 1.81 eV. Of that relaxation, 0.10 eV is the correction for the cell's size, mostly for the ions' polarisation beyond it. The motion and its forces are only those within the cell. By the forces that set off that motion, the phonons' mean energy is 53 meV, and so the Huang–Rhys factor is 5.6. That makes the band 0.30 eV wide at half its height in the cold, and 0.34 eV at 300 K. The two states' parabolas cross 2.7 eV up, which is the classical barrier to capture without light. Any error in HSE06's gap passes into these energies. Stiff modes rule the phonons' mean energy, and far softer ones the atoms' motion, so that Huang–Rhys factor can't be trusted. In our tests in GaN, this method's emission peaks were 0.15 to 0.9 eV too low.", "No run was made at a negative charge, since the search stops where PBEsol shows no level of the defect's own for more electrons, so such a state isn't ruled out.", "With the Fermi level less than 0.02 eV above the valence-band top its energy is below zero, so it would form until it had pushed the Fermi level back.", "The level (+2/+1) lies inside r²SCAN's own valence band, and would leave the gap if it moved with that edge to HSE06's. The level (+1/0) lies inside r²SCAN's own valence band, and would leave the gap if it moved with that edge to HSE06's. The charge +1 is stable by only 0.10 eV, which is within this method's error, so it may not be stable at all. HSE06 often makes so wide a gap too narrow, by a few tenths of an eV or, in the widest, by over 2 eV, so levels may lie further from one edge or both than is given, and one just inside the true gap may be missed. The edges' error also passes into the formation energies of charged states, and of those with a shallow or localised carrier."]}, "run_times": {"this_property": ["Our DFT code, r²SCAN single point (24 atoms, 24 k-points): 25 s on 4 vCPUs (AMD EPYC).", "Our DFT code, r²SCAN single point (24 atoms, 96 k-points): 20 s on 16 vCPUs (AMD EPYC).", "Our DFT code, r²SCAN single point with band energies, 3 runs (24 atoms, 24 k-points): from 13 s (bands at 30 k-points) to 21 s (bands at 109 k-points) on 16 vCPUs (AMD EPYC), summing to 54 s.", "Our DFT code, HSE06 single point with band energies (24 atoms, 24 k-points, bands at 1 k-point): 4.6 min on 16 vCPUs (Intel Xeon).", "Our DFT code, r²SCAN single point with band energies (24 atoms, 56 k-points, bands at 4 k-points): 14 s on 16 vCPUs (Intel Xeon).", "Our DFT code, r²SCAN DFPT Γ-point phonons, permittivity and Born charges with their ground state (24 atoms, 40 k-points, further k-points of its own for the field's response): 4.0 min on 16 vCPUs (Intel Xeon).", "pydefect, finite-size charge corrections, 9 runs: 2 to 4 s each on 4 vCPUs, summing to 20 s.", "Its runs, timed or not, include those on the perfect crystal, and any on an element, but not those behind its hull of competing phases."]}}